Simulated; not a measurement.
{"formula": "C5H10N2O2", "space_group": "P2_1/c", "property": "refractive index and optical absorption", "method": {"name": "r²SCAN+rVV10 by independent particles, moved to HSE06's gap, without excitons, local fields, phonons or spin–orbit coupling", "program": "dft", "known_error": "In our tests on three crystals of molecules or rare-gas atoms the refractive index was 6 to 9% too high, partly because their relaxed cells are denser than the measured ones."}, "notes": ["Local fields, which are strong in a molecule or a molecular ion, would lower the index most along its bonds, and can halve the birefringence, though they hardly changed a carbonate's.", "The onsets rest on HSE06's gap, which is too narrow in such crystals, and leave out excitons, which lower a real edge and so take back much of that error, or reverse it. In our two tests, that gap lay 0.3 and 0.4 eV above the measured edge of absorption.", "The remaining notes are on the crystal's structure and ground state.", "In a crystal of molecules, the gap in r²SCAN+rVV10 was typically 35 to 45% narrower than by G₀W₀ in our tests."], "structure": {"cell": {"a": 6.384, "b": 9.417, "c": 11.885, "beta": 114.98}, "sites": [["C", "4e", -0.0005, 0.032, 0.1934], ["C", "4e", 0.2402, 0.5014, 0.7918], ["C", "4e", 0.3333, 0.5506, 0.1277], ["C", "4e", 0.426, 0.0846, 0.2727], ["C", "4e", 0.4299, 0.0474, 0.1488], ["H", "4e", 0.0158, 0.509, 0.4], ["H", "4e", 0.044, 0.644, 0.3042], ["H", "4e", 0.0319, 0.6396, 0.0101], ["H", "4e", 0.1296, 0.0319, 0.7923], ["H", "4e", 0.2562, 0.7614, 0.0953], ["H", "4e", 0.2505, 0.0219, 0.3842], ["H", "4e", 0.2781, 0.6143, 0.7899], ["H", "4e", 0.4086, 0.257, 0.0986], ["H", "4e", 0.3938, 0.1985, 0.2746], ["H", "4e", 0.4562, 0.1328, -0.0006], ["O", "4e", 0.2707, 0.0745, 0.5995], ["O", "4e", 0.4384, 0.5789, 0.6201], ["N", "4e", 0.1952, 0.6603, 0.0754], ["N", "4e", 0.4313, 0.155, 0.0771]], "relaxed_in": "r²SCAN+rVV10", "starting_structure": "a measured one from the Crystallography Open Database"}, "values": {"refractive_index_at_long_wavelengths": 1.58, "electronic_permittivity": 2.5, "refractive_index_at_589_nm": 1.6, "refractive_index_at_589_nm_by_polarisation": {"at 12° from a": 1.52, "at 37° from c": 1.57, "along b": 1.69}, "birefringence_at_long_wavelengths": 0.156, "birefringence_at_589_nm": 0.168, "abbe_number": 53, "onset_of_direct_absorption_at_1_per_μm_eV": 6.06, "onset_above_band_gap_eV": 0.25, "onset_of_direct_absorption_at_10_per_μm_eV": 6.26, "direct_absorption_at_589_nm_per_μm": 0, "efficiency_of_an_ideal_solar_cell_0.5_μm_thick_by_direct_absorption_percent": 0.0}, "ground_state": {"method": "r²SCAN+rVV10", "program": "dft", "energy_above_hull_meV_per_atom": 77, "magnetic_order": "none"}, "notes_on_the_results": {"notes": ["Every transition is moved up by 1.25 eV, which makes the least direct gap 5.82 eV, as in HSE06. That is also its band gap, to within 0.02 eV.", "The transition across r²SCAN+rVV10's least direct gap, at Γ, is forbidden or nearly so: its Kane energy 2|p|²/m is under 0.01 eV. The first transition at that point whose mean Kane energy is 1 eV or more lies 1.08 eV higher.", "Some polarisation reaches 1 per μm at 6.00 eV, and at 6.64 eV all of them do, a spread of 0.65 eV. The first polarisation lies nearly perpendicular to the ab plane and the last at 7° from a, 87° apart.", "Up to 13 eV, the mean ε₂, smoothed by 0.1 eV, has peaks of 2.0 at 7.2 eV, 2.6 at 8.3 eV, 1.7 at 10.0 eV and 2.1 at 11.5 eV.", "The remaining notes are on the crystal's structure and ground state.", "Its volume ends 5% smaller than in the measured structure from which it began. The calculation leaves out thermal and zero-point expansion."]}, "run_times": {"this_property": ["HSE06 single point with band energies (76 atoms, 12 k-points, bands at 6 k-points): 56 s on 32 vCPUs (Intel Xeon).", "r²SCAN+rVV10 single point with independent-particle optics (76 atoms, 36 k-points, 272 bands, k·p interpolation between the k-points): 59 s on 16 vCPUs (Intel Xeon).", "r²SCAN+rVV10 single point with independent-particle optics (76 atoms, 36 k-points, 1 k-point for the optics, 117 empty bands): 48 s on 16 vCPUs (Intel Xeon).", "Together these used 58 vCPU-minutes."]}}